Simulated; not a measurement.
{"formula": "CuIn3P2S2", "space_group": "P-4m2", "property": "effective masses", "method": {"name": "r²SCAN without spin–orbit coupling or phonons, as the bare bands' conductivity masses, averaged over each edge's carriers at 300 K", "program": "The DFT code and BoltzTraP2 26.3.1"}, "notes": ["A carrier's mass is the harmonic mean over directions.", "The distance to the next band is the least at one k-point, among the states within 0.1 eV of the edge.", "A density-of-states mass gives the effective density of states at 300 K, and can lie under the conductivity mass where a band isn't parabolic.", "The remaining notes are on the crystal's structure and ground state.", "r²SCAN puts Cu's and Ag's filled d levels too high, so such a compound's gap is typically 0.6 to 1.1 eV too narrow, and can close."], "caution": "Some of these results are doubtful; see the notes after them.", "values": {"electron_mass_mₑ": 0.086, "electron_masses_by_direction_mₑ": {"in the ab plane": 0.094, "along c": 0.074}, "electron_density_of_states_mass_mₑ": 0.076, "effective_density_of_conduction_states_at_300_K_per_cm3": 5.2e+17, "conduction_bottom_at": "Γ", "distance_to_the_next_conduction_band_eV": 1.31, "hole_mass_mₑ": 1.2, "hole_masses_by_direction_mₑ": {"in the ab plane": 1.1, "along c": 1.5}, "hole_density_of_states_mass_mₑ": 2.2, "effective_density_of_valence_states_at_300_K_per_cm3": 8e+19, "valence_top_at": "Γ", "distance_to_the_next_valence_band_eV": 0.0}, "structure": {"cell": {"a": 4.083, "c": 11.26}, "sites": [["Cu", "1a", 0, 0, 0], ["In", "1d", 0, 0, 0.5], ["In", "2f", 0.5, 0.5, 0.2326], ["P", "2g", 0, 0.5, 0.3659], ["S", "2g", 0, 0.5, 0.898]], "relaxed_in": "r²SCAN", "starting_structure": "a calculated one, made by putting other elements into a structure from the Materials Project or the Crystallography Open Database and relaxing it with the learned potential PET-OMat"}, "ground_state": {"method": "r²SCAN", "program": "dft", "energy_above_hull_meV_per_atom": 15, "magnetic_order": "none"}, "notes_on_the_results": {"notes": ["The gap of these bands, 0.29 eV, is well under HSE06's with spin–orbit coupling, 1.02, so a light band's mass is probably too light."], "on_the_method": {"known_error": "These bands' gap is far from HSE06's, which our tests don't cover, and a light band's mass can then be off by a factor of two or more."}}, "run_times": {"this_property": ["r²SCAN single point with band energies, 4 runs (8 atoms, 128 k-points): from 9 s (bands at 1 k-point) to 40 s (bands at 141 k-points) on 4 vCPUs, summing to 79 s.", "r²SCAN single point with band energies, 3 runs (8 atoms, 128 k-points): from 9 s (bands at 214 k-points) to 22 s (bands at 320 k-points) on 16 vCPUs (AMD EPYC), summing to 44 s.", "BoltzTraP2, band interpolation and Boltzmann transport (8 atoms, 4 bands, 488 irreducible k-points): 19 s on 4 vCPUs (AMD EPYC).", "Together these used 18 vCPU-minutes."]}}